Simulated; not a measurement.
{"formula": "Eu2Hf2O7", "space_group": "Fd-3m", "property": "effective masses", "method": {"name": "r²SCAN without spin–orbit coupling or phonons, as the bare bands' conductivity masses, averaged over each edge's carriers at 300 K", "program": "The DFT code and BoltzTraP2 26.3.1"}, "notes": ["The distance to the next band is the least at one k-point, among the states within 0.1 eV of the edge.", "A density-of-states mass is that of one band with both spins which would hold as many carriers.", "Spin–orbit coupling on its heavy atoms can change the masses markedly.", "The moments are held in their order, which a real crystal may have lost at 300 K. Another order, even of nearly the same energy, can halve or double a heavy mass.", "The remaining notes are on the crystal's structure and ground state.", "r²SCAN puts Eu's filled 4f levels too high, which narrows the gap of a compound of divalent Eu or closes it, and its volume can be 5% too small. It also binds trivalent Eu too weakly, by about 0.6 eV for each Eu atom beyond its usual error, in our test against measurement.", "Beside the open 4f shell of trivalent Ce, Eu or Yb, the gap in r²SCAN usually opens at the 4f levels, and was 4 to 8 times too narrow in our tests on five oxides.", "r²SCAN can choose the wrong magnetic order, or give one to a crystal that really has none."], "caution": "Some of these results are doubtful; see the notes after them.", "values": {"electron_mass_mₑ": 8.1, "electron_density_of_states_mass_mₑ": 4.3, "effective_density_of_conduction_states_at_300_K_per_cm3": 2.2e+20, "conduction_bottom_at": "Γ", "distance_to_the_next_conduction_band_of_its_spin_eV": 0.04, "distance_to_the_conduction_bottom_of_the_other_spin_eV": 3.53, "hole_mass_mₑ": 4.0, "hole_density_of_states_mass_mₑ": 4.7, "effective_density_of_valence_states_at_300_K_per_cm3": 2.6e+20, "valence_top_at": "Γ", "distance_to_the_next_valence_band_of_its_spin_eV": 0.0, "distance_to_the_valence_top_of_the_other_spin_eV": 0.41}, "structure": {"origin_choice": 2, "cell": {"a": 10.567}, "sites": [["Eu", "16c", 0, 0, 0], ["Hf", "16d", 0.5, 0.5, 0.5], ["O", "8a", 0.125, 0.125, 0.125], ["O", "48f", 0.4151, 0.125, 0.125]], "relaxed_in": "r²SCAN", "starting_structure": "a calculated one from the Materials Project"}, "ground_state": {"method": "r²SCAN", "program": "dft", "energy_above_hull_meV_per_atom": 0, "magnetic_order": "ferromagnetic"}, "notes_on_the_results": {"notes": ["Three bands of one spin meet at the valence top, to within 5 meV.", "The gap of these bands, 0.39 eV, is well under HSE06's, 2.96, so their edges may be other states than the real ones, or have other shapes.", "The remaining notes are on the crystal's structure and ground state.", "Its Eu has a moment of about 6 μB, which marks it as trivalent, or nearly so. The real trivalent ion has no moment in its ground state, since its orbital moment, which is left out here, cancels its spin. r²SCAN also puts its one empty majority-spin 4f level at or just above the Fermi level, which closes any real gap or makes it far too narrow."], "on_the_method": {"known_error": "We have no test on magnets or on bands as narrow as its electrons' and holes', whose masses depend strongly on the functional, and whose real carriers often hop as small polarons."}}, "run_times": {"this_property": ["r²SCAN single point with band energies, 7 runs (22 atoms, 128 k-points, spin-polarised): from 11 s (bands at 16 k-points) to 58 s (bands at 160 k-points) on 16 vCPUs (AMD EPYC), summing to 4.6 min.", "BoltzTraP2, band interpolation and Boltzmann transport (22 atoms, 15 bands, 91 irreducible k-points): 7 s on 4 vCPUs (Intel Xeon).", "Together these used 74 vCPU-minutes."]}}